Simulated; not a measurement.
{"series": "Core levels of the products of the adsorption of SiMe2Cl2 on hydroxylated amorphous oxides", "what_changes": "the oxide", "about": "These values are gathered from the members' own records, and the series may have further members that aren't given here. A pair of members is compared in the methods that have both. The methods disagree on it if two put it in opposite orders, each by more than any stated margin, and it's otherwise too close to tell if one is within that margin. Signs are counted likewise. A percentage is null where the mean size is within the margin. Agreement between methods doesn't show that they're right.", "quantities": [{"quantity": "Si 2p3/2 binding energy from the clean face's vacuum level, in eV", "methods_and_checks": ["Plane-wave PAW DFT in VASP 6.6.1, as the difference of total energies with and without a core hole, corrected on a surface for the hole's periodic images. Each functional takes the same structure, which r²SCAN+rVV10 in our DFT code relaxed, mostly from a learned potential's proposal. Each element's binding energies are tied to one measured line, so the functionals' agreement on their size shows little, and it's their changes between members that test them. The runs have a frozen core, and on our test molecules r²SCAN's 2p shifts of Al, Si, P and S were on average 6 to 7% larger than all-electron PySCF's, by up to 0.6 eV, and some metals' were off by as large a share or more. A small shift whose initial- and final-state parts nearly cancel can be off by a larger one. A member with unlike atoms of an element gives the sort that its note names. Unless the quantity names an element, that atom can be of another element from one member to the next, as the one that binds comes first. Outside metals each face has its own zero, its vacuum level, so a change of binding energy between faces includes that of their potentials, and spectra wouldn't show it as it stands. Members can differ in their site and coverage, and their own records have the known errors."], "members": [{"member": "amorphous Al₂O₃ with 7.2 OH per nm²", "note": "2p3/2 of Si in C2H6ClSi, bonded to 2 C and Cl, and to O of the surface; its sort is unchecked against measurements", "r²SCAN": 107.21, "HSE06": 107.26, "PBEsol": 107.05}, {"member": "amorphous HfO₂ with 6.7 OH per nm²", "note": "2p3/2 of Si in C2H6ClSi, bonded to 2 C and Cl, and to O of the surface; its sort is unchecked against measurements", "r²SCAN": 106.17, "HSE06": 106.25, "PBEsol": 106.07}], "agreement": {"margin": 0.1, "all methods": {"on_each_member's_sign": {"agree": 2, "disagree": 0}, "on_each_pair's_order": {"agree": 1, "disagree": 0}}, "HSE06 against r²SCAN": {"on_each_member's_sign": {"agree": 2, "disagree": 0}, "on_each_pair's_order": {"agree": 1, "disagree": 0}, "mean_difference": 0.065, "mean_absolute_difference_as_percent_of_the_mean_size": 0.1, "mean_absolute_difference_in_changes_between_members_as_percent_of_their_mean_size": 2.9}, "PBEsol against r²SCAN": {"on_each_member's_sign": {"agree": 2, "disagree": 0}, "on_each_pair's_order": {"agree": 1, "disagree": 0}, "mean_difference": -0.13, "mean_absolute_difference_as_percent_of_the_mean_size": 0.1, "mean_absolute_difference_in_changes_between_members_as_percent_of_their_mean_size": 5.8}}}, {"quantity": "shift from free SiMe2Cl2's Si bonded to 2 C and 2 Cl, in eV", "methods_and_checks": ["Plane-wave PAW DFT in VASP 6.6.1, as the difference of total energies with and without a core hole, corrected on a surface for the hole's periodic images. Each functional takes the same structure, which r²SCAN+rVV10 in our DFT code relaxed, mostly from a learned potential's proposal. Each element's binding energies are tied to one measured line, so the functionals' agreement on their size shows little, and it's their changes between members that test them. The runs have a frozen core, and on our test molecules r²SCAN's 2p shifts of Al, Si, P and S were on average 6 to 7% larger than all-electron PySCF's, by up to 0.6 eV, and some metals' were off by as large a share or more. A small shift whose initial- and final-state parts nearly cancel can be off by a larger one. A member with unlike atoms of an element gives the sort that its note names. Unless the quantity names an element, that atom can be of another element from one member to the next, as the one that binds comes first. Outside metals each face has its own zero, its vacuum level, so a change of binding energy between faces includes that of their potentials, and spectra wouldn't show it as it stands. Members can differ in their site and coverage, and their own records have the known errors."], "members": [{"member": "amorphous Al₂O₃ with 7.2 OH per nm²", "note": "2p3/2 of Si in C2H6ClSi, bonded to 2 C and Cl, and to O of the surface; counted from free SiMe2Cl2's Si bonded to 2 C and 2 Cl; its sort is unchecked against measurements", "r²SCAN": -0.85, "HSE06": -0.85, "PBEsol": -0.93}, {"member": "amorphous HfO₂ with 6.7 OH per nm²", "note": "2p3/2 of Si in C2H6ClSi, bonded to 2 C and Cl, and to O of the surface; counted from free SiMe2Cl2's Si bonded to 2 C and 2 Cl; its sort is unchecked against measurements", "r²SCAN": -1.89, "HSE06": -1.86, "PBEsol": -1.92}], "agreement": {"margin": 0.1, "all methods": {"on_each_member's_sign": {"agree": 2, "disagree": 0}, "on_each_pair's_order": {"agree": 1, "disagree": 0}}, "HSE06 against r²SCAN": {"on_each_member's_sign": {"agree": 2, "disagree": 0}, "on_each_pair's_order": {"agree": 1, "disagree": 0}, "mean_difference": 0.015, "mean_absolute_difference_as_percent_of_the_mean_size": 1.1, "mean_absolute_difference_in_changes_between_members_as_percent_of_their_mean_size": 2.9}, "PBEsol against r²SCAN": {"on_each_member's_sign": {"agree": 2, "disagree": 0}, "on_each_pair's_order": {"agree": 1, "disagree": 0}, "mean_difference": -0.055, "mean_absolute_difference_as_percent_of_the_mean_size": 4.0, "mean_absolute_difference_in_changes_between_members_as_percent_of_their_mean_size": 4.8}}}, {"quantity": "Cl 2p3/2 binding energy from the clean face's vacuum level, in eV", "methods_and_checks": ["Plane-wave PAW DFT in VASP 6.6.1, as the difference of total energies with and without a core hole, corrected on a surface for the hole's periodic images. Each functional takes the same structure, which r²SCAN+rVV10 in our DFT code relaxed, mostly from a learned potential's proposal. Each element's binding energies are tied to one measured line, so the functionals' agreement on their size shows little, and it's their changes between members that test them. The runs have a frozen core, and on our test molecules r²SCAN's 2p shifts of Al, Si, P and S were on average 6 to 7% larger than all-electron PySCF's, by up to 0.6 eV, and some metals' were off by as large a share or more. A small shift whose initial- and final-state parts nearly cancel can be off by a larger one. A member with unlike atoms of an element gives the sort that its note names. Unless the quantity names an element, that atom can be of another element from one member to the next, as the one that binds comes first. Outside metals each face has its own zero, its vacuum level, so a change of binding energy between faces includes that of their potentials, and spectra wouldn't show it as it stands. Members can differ in their site and coverage, and their own records have the known errors."], "members": [{"member": "amorphous Al₂O₃ with 7.2 OH per nm²", "note": "2p3/2 of Cl in C2H6ClSi, bonded to Si; its sort is unchecked against measurements", "r²SCAN": 204.94, "HSE06": 204.93, "PBEsol": 204.88}, {"member": "amorphous HfO₂ with 6.7 OH per nm²", "note": "2p3/2 of Cl, bonded to Hf of the surface; its sort is unchecked against measurements", "r²SCAN": 202.81, "HSE06": 202.85, "PBEsol": 202.85}], "agreement": {"margin": 0.1, "all methods": {"on_each_member's_sign": {"agree": 2, "disagree": 0}, "on_each_pair's_order": {"agree": 1, "disagree": 0}}, "HSE06 against r²SCAN": {"on_each_member's_sign": {"agree": 2, "disagree": 0}, "on_each_pair's_order": {"agree": 1, "disagree": 0}, "mean_difference": 0.015, "mean_absolute_difference_as_percent_of_the_mean_size": 0.0, "mean_absolute_difference_in_changes_between_members_as_percent_of_their_mean_size": 2.3}, "PBEsol against r²SCAN": {"on_each_member's_sign": {"agree": 2, "disagree": 0}, "on_each_pair's_order": {"agree": 1, "disagree": 0}, "mean_difference": -0.01, "mean_absolute_difference_as_percent_of_the_mean_size": 0.0, "mean_absolute_difference_in_changes_between_members_as_percent_of_their_mean_size": 4.7}}}, {"quantity": "shift from free SiMe2Cl2's Cl bonded to Si, in eV", "methods_and_checks": ["Plane-wave PAW DFT in VASP 6.6.1, as the difference of total energies with and without a core hole, corrected on a surface for the hole's periodic images. Each functional takes the same structure, which r²SCAN+rVV10 in our DFT code relaxed, mostly from a learned potential's proposal. Each element's binding energies are tied to one measured line, so the functionals' agreement on their size shows little, and it's their changes between members that test them. The runs have a frozen core, and on our test molecules r²SCAN's 2p shifts of Al, Si, P and S were on average 6 to 7% larger than all-electron PySCF's, by up to 0.6 eV, and some metals' were off by as large a share or more. A small shift whose initial- and final-state parts nearly cancel can be off by a larger one. A member with unlike atoms of an element gives the sort that its note names. Unless the quantity names an element, that atom can be of another element from one member to the next, as the one that binds comes first. Outside metals each face has its own zero, its vacuum level, so a change of binding energy between faces includes that of their potentials, and spectra wouldn't show it as it stands. Members can differ in their site and coverage, and their own records have the known errors."], "members": [{"member": "amorphous Al₂O₃ with 7.2 OH per nm²", "note": "2p3/2 of Cl in C2H6ClSi, bonded to Si; counted from free SiMe2Cl2's Cl bonded to Si; its sort is unchecked against measurements", "r²SCAN": -0.88, "HSE06": -0.87, "PBEsol": -0.93}, {"member": "amorphous HfO₂ with 6.7 OH per nm²", "note": "2p3/2 of Cl, bonded to Hf of the surface; counted from free SiMe2Cl2's Cl bonded to Si; its sort is unchecked against measurements", "r²SCAN": -3.01, "HSE06": -2.96, "PBEsol": -2.96}], "agreement": {"margin": 0.1, "all methods": {"on_each_member's_sign": {"agree": 2, "disagree": 0}, "on_each_pair's_order": {"agree": 1, "disagree": 0}}, "HSE06 against r²SCAN": {"on_each_member's_sign": {"agree": 2, "disagree": 0}, "on_each_pair's_order": {"agree": 1, "disagree": 0}, "mean_difference": 0.03, "mean_absolute_difference_as_percent_of_the_mean_size": 1.5, "mean_absolute_difference_in_changes_between_members_as_percent_of_their_mean_size": 1.9}, "PBEsol against r²SCAN": {"on_each_member's_sign": {"agree": 2, "disagree": 0}, "on_each_pair's_order": {"agree": 1, "disagree": 0}, "mean_difference": 0.0, "mean_absolute_difference_as_percent_of_the_mean_size": 2.6, "mean_absolute_difference_in_changes_between_members_as_percent_of_their_mean_size": 4.7}}}, {"quantity": "C 1s binding energy from the clean face's vacuum level, in eV", "methods_and_checks": ["Plane-wave PAW DFT in VASP 6.6.1, as the difference of total energies with and without a core hole, corrected on a surface for the hole's periodic images. Each functional takes the same structure, which r²SCAN+rVV10 in our DFT code relaxed, mostly from a learned potential's proposal. Each element's binding energies are tied to one measured line, so the functionals' agreement on their size shows little, and it's their changes between members that test them. The runs have a frozen core, and on our test molecules r²SCAN's 2p shifts of Al, Si, P and S were on average 6 to 7% larger than all-electron PySCF's, by up to 0.6 eV, and some metals' were off by as large a share or more. A small shift whose initial- and final-state parts nearly cancel can be off by a larger one. A member with unlike atoms of an element gives the sort that its note names. Unless the quantity names an element, that atom can be of another element from one member to the next, as the one that binds comes first. Outside metals each face has its own zero, its vacuum level, so a change of binding energy between faces includes that of their potentials, and spectra wouldn't show it as it stands. Members can differ in their site and coverage, and their own records have the known errors."], "members": [{"member": "amorphous Al₂O₃ with 7.2 OH per nm²", "note": "1s of C in C2H6ClSi, bonded to 3 H and Si; its sort is unchecked against measurements", "r²SCAN": 289.16, "HSE06": 289.2, "PBEsol": 289.14}, {"member": "amorphous HfO₂ with 6.7 OH per nm²", "note": "1s of C in C2H6ClSi, bonded to 3 H and Si; its sort is unchecked against measurements", "r²SCAN": 288.8, "HSE06": 288.87, "PBEsol": 288.81}], "agreement": {"margin": 0.1, "all methods": {"on_each_member's_sign": {"agree": 2, "disagree": 0}, "on_each_pair's_order": {"agree": 1, "disagree": 0}}, "HSE06 against r²SCAN": {"on_each_member's_sign": {"agree": 2, "disagree": 0}, "on_each_pair's_order": {"agree": 1, "disagree": 0}, "mean_difference": 0.055, "mean_absolute_difference_as_percent_of_the_mean_size": 0.0, "mean_absolute_difference_in_changes_between_members_as_percent_of_their_mean_size": 8.3}, "PBEsol against r²SCAN": {"on_each_member's_sign": {"agree": 2, "disagree": 0}, "on_each_pair's_order": {"agree": 1, "disagree": 0}, "mean_difference": -0.005, "mean_absolute_difference_as_percent_of_the_mean_size": 0.0, "mean_absolute_difference_in_changes_between_members_as_percent_of_their_mean_size": 8.3}}}, {"quantity": "shift from free SiMe2Cl2's C bonded to 3 H and Si, in eV", "methods_and_checks": ["Plane-wave PAW DFT in VASP 6.6.1, as the difference of total energies with and without a core hole, corrected on a surface for the hole's periodic images. Each functional takes the same structure, which r²SCAN+rVV10 in our DFT code relaxed, mostly from a learned potential's proposal. Each element's binding energies are tied to one measured line, so the functionals' agreement on their size shows little, and it's their changes between members that test them. The runs have a frozen core, and on our test molecules r²SCAN's 2p shifts of Al, Si, P and S were on average 6 to 7% larger than all-electron PySCF's, by up to 0.6 eV, and some metals' were off by as large a share or more. A small shift whose initial- and final-state parts nearly cancel can be off by a larger one. A member with unlike atoms of an element gives the sort that its note names. Unless the quantity names an element, that atom can be of another element from one member to the next, as the one that binds comes first. Outside metals each face has its own zero, its vacuum level, so a change of binding energy between faces includes that of their potentials, and spectra wouldn't show it as it stands. Members can differ in their site and coverage, and their own records have the known errors."], "members": [{"member": "amorphous Al₂O₃ with 7.2 OH per nm²", "note": "1s of C in C2H6ClSi, bonded to 3 H and Si; counted from free SiMe2Cl2's C bonded to 3 H and Si; its sort is unchecked against measurements", "r²SCAN": -1.36, "HSE06": -1.36, "PBEsol": -1.43}, {"member": "amorphous HfO₂ with 6.7 OH per nm²", "note": "1s of C in C2H6ClSi, bonded to 3 H and Si; counted from free SiMe2Cl2's C bonded to 3 H and Si; its sort is unchecked against measurements", "r²SCAN": -1.72, "HSE06": -1.68, "PBEsol": -1.75}], "agreement": {"margin": 0.1, "all methods": {"on_each_member's_sign": {"agree": 2, "disagree": 0}, "on_each_pair's_order": {"agree": 1, "disagree": 0}}, "HSE06 against r²SCAN": {"on_each_member's_sign": {"agree": 2, "disagree": 0}, "on_each_pair's_order": {"agree": 1, "disagree": 0}, "mean_difference": 0.02, "mean_absolute_difference_as_percent_of_the_mean_size": 1.3, "mean_absolute_difference_in_changes_between_members_as_percent_of_their_mean_size": 11.1}, "PBEsol against r²SCAN": {"on_each_member's_sign": {"agree": 2, "disagree": 0}, "on_each_pair's_order": {"agree": 1, "disagree": 0}, "mean_difference": -0.05, "mean_absolute_difference_as_percent_of_the_mean_size": 3.2, "mean_absolute_difference_in_changes_between_members_as_percent_of_their_mean_size": 11.1}}}, {"quantity": "shift from the substrate's own line, of a surface atom that the species has changed, in eV", "methods_and_checks": ["Plane-wave PAW DFT in VASP 6.6.1, as the difference of total energies with and without a core hole, corrected on a surface for the hole's periodic images. Each functional takes the same structure, which r²SCAN+rVV10 in our DFT code relaxed, mostly from a learned potential's proposal. Each element's binding energies are tied to one measured line, so the functionals' agreement on their size shows little, and it's their changes between members that test them. The runs have a frozen core, and on our test molecules r²SCAN's 2p shifts of Al, Si, P and S were on average 6 to 7% larger than all-electron PySCF's, by up to 0.6 eV, and some metals' were off by as large a share or more. A small shift whose initial- and final-state parts nearly cancel can be off by a larger one. A member with unlike atoms of an element gives the sort that its note names. Unless the quantity names an element, that atom can be of another element from one member to the next, as the one that binds comes first. Outside metals each face has its own zero, its vacuum level, so a change of binding energy between faces includes that of their potentials, and spectra wouldn't show it as it stands. Members can differ in their site and coverage, and their own records have the known errors."], "members": [{"member": "amorphous Al₂O₃ with 7.2 OH per nm²", "note": "1s of surface O bonded to H and Al, and to Si of the species; its sort is unchecked against measurements", "r²SCAN": 2.07, "HSE06": 2.09, "PBEsol": 1.97}, {"member": "amorphous HfO₂ with 6.7 OH per nm²", "note": "4f7/2 of surface Hf bonded to 6 O, and to Cl of the species; its sort is unchecked against measurements", "r²SCAN": 0.89, "HSE06": 0.95, "PBEsol": 0.8}], "agreement": {"margin": 0.1, "all methods": {"on_each_member's_sign": {"agree": 2, "disagree": 0}, "on_each_pair's_order": {"agree": 1, "disagree": 0}}, "HSE06 against r²SCAN": {"on_each_member's_sign": {"agree": 2, "disagree": 0}, "on_each_pair's_order": {"agree": 1, "disagree": 0}, "mean_difference": 0.04, "mean_absolute_difference_as_percent_of_the_mean_size": 2.7, "mean_absolute_difference_in_changes_between_members_as_percent_of_their_mean_size": 3.4}, "PBEsol against r²SCAN": {"on_each_member's_sign": {"agree": 2, "disagree": 0}, "on_each_pair's_order": {"agree": 1, "disagree": 0}, "mean_difference": -0.095, "mean_absolute_difference_as_percent_of_the_mean_size": 6.4, "mean_absolute_difference_in_changes_between_members_as_percent_of_their_mean_size": 0.8}}}]}